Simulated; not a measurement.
{"formula": "HgBeTe2", "space_group": "I-42d", "property": "point defect", "of": {"defect": "V on Hg's site"}, "method": {"name": "r²SCAN+rVV10 supercell at one k-point, searched from several starting structures in PBEsol, corrected for its size, and set against HSE06's band edges", "program": "VASP 6.6.1, with our DFT code for the band edges and the permittivity, and pydefect 0.10.1 for the correction", "known_error": "Twenty-nine levels of Ti to Cu, nearly all in tetrahedral semiconductors, were 0.2 eV from measured ones on average, but both in gaps of over 3.5 eV were 0.8 too high; formation energies were 0.5 eV off for Schottky and Frenkel pairs, nearly all in halides, and a like calculation of neutral oxygen vacancies was 0.8 eV off."}, "notes": ["Charges from +3 to −3 were calculated, in a supercell of 48 atoms whose images lie 11.3 Å apart. There, at one mean-value k-point, away from Γ, VASP relaxed 35 defect structures with PBEsol, and then, with r²SCAN+rVV10, the best at each charge that the defect held. A relaxation stops, often at its first step in the second functional, once it is predicted to gain under 4 meV more in the first or 8 meV in the second, and that gain is counted. One that runs out of steps may have up to 50 meV left. The size correction (after Kumagai and Oba) uses a static permittivity of 14.5 to 15.0 by axis.", "The remaining notes are on the crystal's structure and ground state.", "The gap in r²SCAN+rVV10 is typically 20 to 30% too narrow, by our tests.", "With spin–orbit coupling a gap in r²SCAN+rVV10 is usually too narrow, so it needn't be nearer the real one than the gap without."], "caution": "Some of these results are doubtful; see the notes after them.", "structure": {"cell": {"a": 6.127, "c": 11.804}, "sites": [["Hg", "4a", 0, 0, 0], ["Be", "4b", 0, 0, 0.5], ["Te", "8d", 0.3021, 0.25, 0.125]], "relaxed_in": "r²SCAN+rVV10", "starting_structure": "a calculated one from the Alexandria database"}, "values": {"host_band_gap_eV": 1.91, "stable_charges": [1, 0, -1], "further_charges_may_be_stable": true, "transition_levels": [{"charges": "+1/0", "above_valence_band_eV": 0.56, "below_conduction_band_eV": 1.35}, {"charges": "0/-1", "above_valence_band_eV": 1.78, "below_conduction_band_eV": 0.13}], "formation_energy_with_fermi_level_at_valence_band_top_eV": {"+1": 0.53, "0": 1.09, "-1": 2.87, "-2": 5.2}, "formation_energy_with_fermi_level_in_mid_gap_eV": 1.09, "growth_for_these_energies": {"favours_the_defect": "most", "chemical_potentials_from_elements_at_0_K_eV": {"V": -0.99, "Hg": 0.0}, "in_equilibrium_with": ["the phases into which the crystal would decompose, in its place", "elemental Hg", "solid HgTe from the Materials Project", "solid VTe₂ (structure by analogy)"]}, "unpaired_electrons": {"+1": 2, "0": 3, "-1": 4}, "capture_of_a_carrier": {"charge_before": 1, "captures": "electron", "zero_phonon_line_eV": 1.35, "relaxation_energy_eV": 0.27, "mean_phonon_energy_meV": 24, "huang_rhys_factor": 11.5, "classical_barrier_to_nonradiative_capture_eV": 1.06, "emission_peak_if_radiative_eV": 1.08, "emission_width_at_300_K_eV": 0.29}}, "ground_state": {"method": "r²SCAN+rVV10", "program": "our DFT code", "energy_above_hull_meV_per_atom": 13, "magnetic_order": "none"}, "notes_on_the_results": {"notes": ["Aligned by the mean electrostatic potential, HSE06's valence-band top lies 0.24 eV below r²SCAN+rVV10's, and its conduction-band bottom 0.22 eV above r²SCAN+rVV10's, whose gap is 1.44 eV with the supercell's settings. These values leave out spin–orbit coupling, which narrows the ground state's gap by 0.27 eV. Unless it is said below, a deep level stays put while those edges move, so its depth changes by that edge's shift.", "At a charge of +1, with two unpaired electrons and 85% of the atoms' spin on one V, it has 4 Te at 2.69 Å, where Hg had 4 Te at 2.82 Å. At a charge of 0, with three unpaired electrons and 91% of the atoms' spin on one V, it has 4 Te at 2.73 to 2.78 Å, where Hg had 4 Te at 2.82 Å. At a charge of −1, with four unpaired electrons and 87% of the atoms' spin on one V, it has 4 Te at 2.74 Å, where Hg had 4 Te at 2.82 Å.", "These energies put the crystal 13 meV per atom above its competing phases of other formulas, which is within the functional's error, so it is taken as level with them, which narrows the chemical potentials' range or fixes them.", "At a charge of +1 the defect can capture an electron from the conduction-band bottom, which frees 1.35 eV. The atoms then move, by 5.4 amu^½ Å in mass-weighted distance, and give 0.27 eV to phonons, so the emission peaks at 1.08 eV. Of that relaxation, 0.07 eV is the correction for the cell's size, mostly for the ions' polarisation beyond it. The motion and its forces are only those within the cell. By the forces that set off that motion, the phonons' mean energy is 24 meV, and so the Huang–Rhys factor is 11. That makes the band 0.19 eV wide at half its height in the cold, and 0.29 eV at 300 K. The two states' parabolas cross 1.1 eV up, which is the classical barrier to capture without light. Any error in HSE06's gap passes into these energies. Stiff modes rule the phonons' mean energy, so the Huang–Rhys factor is a lower bound. This isn't the light of a transition within V's own d or f shells, which wasn't calculated. In our tests in GaN, this method's emission peaks were 0.15 to 0.9 eV too low.", "Where V has a partly filled d or f shell, its levels are less sure, since r²SCAN misplaces such a shell. At a charge of +3 a state with four unpaired electrons lay lowest in PBEsol, but had some of its charge in a band. So the one that was kept, with no unpaired electrons, may be an excited state, and that charge more stable than it seems.", "With the Fermi level at the valence-band top, the formation energy is 1.89 eV at a charge of +3 and 8.92 eV at −3. By these runs those charges are never stable, and in a larger cell the defect may not keep them.", "At a charge of −2, where it isn't stable, the last carriers may be the band's own, which only so small a cell holds near the defect. The level (0/−1) lies inside r²SCAN's own conduction band, and would leave the gap if it moved with that edge to HSE06's. Only the nearest neighbours are listed, so longer bonds may be left out."]}, "run_times": {"this_property": ["Our DFT code, r²SCAN single point, 2 runs (8 atoms): 9 s (75 k-points) and 15 s (200 k-points) on 4 vCPUs (AMD EPYC).", "Our DFT code, r²SCAN single point with band energies, 3 runs (8 atoms): from 8 s (5×5×5 k-mesh, bands at 4 k-points) to 14 s (75 k-points, bands at 19 k-points) on 4 vCPUs (AMD EPYC), summing to 36 s.", "Our DFT code, HSE06 single point with band energies (8 atoms, 75 k-points, bands at 3 k-points): 49 s on 16 vCPUs (AMD EPYC).", "Our DFT code, r²SCAN DFPT Γ-point phonons, permittivity and Born charges with their ground state (8 atoms, 5×5×5 k-mesh, 7×7×7 k-mesh for the density and further k-points of its own for the field's response): 84 s on 16 vCPUs (AMD EPYC).", "pydefect, finite-size charge corrections, 41 runs: 2 to 3 s each on 4 vCPUs, summing to 93 s.", "Its runs, timed or not, include those on the perfect crystal, and any on an element, but not those behind its hull of competing phases."]}}